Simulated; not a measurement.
{"title": "Diffusion of Ir through ε-TaN, by Ta vacancies", "series": ["Guests in ε-TaN, on the Ta site", "Ir in conducting nitrides, on a metal's site"], "method": "Plane-wave PAW DFT in our DFT code, in a neutral periodic cell of the ideal crystal, of fixed size, at 0 K, with no zero-point energy or spin–orbit coupling. The learned potential PET-OMat-S 1.0 proposed starting structures, and gives none of the values. r²SCAN relaxed them with quicker settings: a 2×2×2 k-mesh, a smearing of 0.2 eV, coarser grids, larger cores for a host's late metals, and plane waves that fade out around 390 eV. r²SCAN's energies are single points at those structures, on a 5×4×4 mesh (interpolated from a coarser one) with that cutoff at 570 eV and a search for lower electronic and magnetic states, and are extrapolated from a smearing of 0.1 eV to none. PBEsol, RPBE and optB86b-vdW gave single points on the coarse mesh, with spin only where r²SCAN has moments and with those structures stretched to each one's own lattice, and take r²SCAN's correction for the mesh. Tantalum has 13 valence electrons.", "search": "The potential found 38 forms and tried 158 paths between them. r²SCAN then made 30 relaxations, screened the saddles that could matter by single points, and made 21 climbing-image elastic bands, from bent starts. No saddle's vibrations were calculated. The search allows one vacancy, within 6.1 Å of the guest, and at most one host atom on a wrong site, so it leaves out clusters of vacancies. This is diffusion through the perfect lattice, while in a real film grain boundaries are often much faster.", "definitions": "The migration barrier is the highest saddle of the lowest path found on which the guest can travel without end, over the defect's lowest form. The pair has to travel as a whole, so the vacancy must also get round the guest, or leave it and come back. A binding energy is positive where the two attract. The activation energies are the highest saddle over the lone guest on its site, with and without the cost of making the vacancy, and hold at low temperature while few guests are paired. But where a vacancy costs less than the binding energy, most guests on these sites are paired in equilibrium, so the one with equilibrium vacancies counts from the pair, and equals the migration barrier. Clusters aren't allowed for. A guest that prefers another sort of site has to pay that difference too. A removed host atom goes to a reservoir at either of two limits. Each is where the host meets that pure element (body-centred cubic Ta; N₂ gas) or, if that comes first, where the other element's vacancies cost nothing. Each method has its own limits, which are named as in r²SCAN. These are outer bounds, which ignore antisites, the host's other compounds and any that the guest would form. A relaxation volume is by how much the defect would swell the crystal at a fixed shape (which the bulk modulus also assumes), and directions are on the conventional cell's three axes.", "known_errors": "Against measurements, the main method's activation energies with equilibrium vacancies, taken at a pure element's chemical potential or midway between the two and not at these records' narrower limits, were 51% off on average (2.25 eV, and at worst 101% too high, for Mo in MoSi₂) for 10 cases in TiC, ZrC, NbC, NiAl, MoSi₂, TiSi₂, CoSi₂ and TiN, and 9 were too high. That misses our mark for the values. The other functionals erred alike. The cell's size and the search's limits explain a part. The rest, which wasn't tested, is probably that real samples are off stoichiometry, and diffuse by clusters of defects or along boundaries. So diffusion in a real film may be many decades faster. The barrier wasn't checked apart from the other terms. In tests, a final mesh 1.6 times as dense moved 9 barriers by 0.01 eV on average (0.4% of their size, and 0.03 eV at most), and 21 vacancies' formation energies by 0.03 eV on average (1.4% of their size, and 0.13 eV at most). Cells of twice the size moved 14 barriers by 0.09 eV on average (3.0% of their size, and 0.39 eV at most), and 12 vacancies' formation energies by 0.07 eV on average (2.3% of their size, and 0.29 eV at most). VASP in our DFT code's place moved 7 barriers by 0.01 eV on average (0.3% of their size, and 0.02 eV at most), and 4 vacancies' formation energies by 0.01 eV on average (0.3% of their size, and 0.02 eV at most). The search can miss a lower path or form. Of 53 routes that a test searched again, twice as hard and with other potentials, 4 ended with a saddle or a resting form over 0.1 eV lower, and 2 with one that much higher, by up to 23% of the barrier. Binding energies are less sure in proportion. The denser mesh moved 7 of them by 0.03 eV on average (9% of their size, and 0.06 eV at most), and the larger cells moved 10 by 0.04 eV (10%, and 0.14 eV at most).", "host": {"name": "ε-TaN", "structure": "the hexagonal ε phase", "space_group": "P-62m (189)", "r²SCAN lattice constants, Å": [5.201, 5.201, 2.909], "r²SCAN bulk modulus, GPa": 324, "supercell": "270 sites, at least 14.55 Å from their images", "formation energy, eV per atom": {"r²SCAN": -1.35, "PBEsol": -1.34, "RPBE": -0.98, "optB86b-vdW": -1.34}, "r²SCAN mean Bader charges, e": {"Ta": 1.72, "N": -1.72}, "r²SCAN chemical potentials, in eV from the pure elements'": {"Ta-rich": {"Ta": 0.0, "N": -2.7}, "N-rich": {"Ta": -2.7, "N": 0.0}}}, "values": {"migration barrier, eV": {"r²SCAN": 3.5, "PBEsol": 3.63, "RPBE": 3.2, "optB86b-vdW": 3.52}, "vacancy's formation energy, eV": {"against pure Ta": {"r²SCAN": 2.78, "PBEsol": 2.95, "RPBE": 2.15, "optB86b-vdW": 2.82}, "Ta-rich": {"r²SCAN": 2.78, "PBEsol": 2.95, "RPBE": 2.15, "optB86b-vdW": 2.82}, "N-rich": {"r²SCAN": 0.08, "PBEsol": 0.26, "RPBE": 0.19, "optB86b-vdW": 0.14}}, "activation energy with equilibrium vacancies, eV": {"Ta-rich": {"r²SCAN": 6.22, "PBEsol": 6.53, "RPBE": 5.28, "optB86b-vdW": 6.3}, "N-rich": {"r²SCAN": 3.52, "PBEsol": 3.84, "RPBE": 3.31, "optB86b-vdW": 3.62}}, "binding energy of the lowest pair, eV": {"r²SCAN": 0.07, "PBEsol": 0.05, "RPBE": 0.07, "optB86b-vdW": 0.04}, "activation energy at a fixed concentration of vacancies, eV": {"r²SCAN": 3.44, "PBEsol": 3.58, "RPBE": 3.13, "optB86b-vdW": 3.49}, "the path's highest hop that moves the guest": {"in which": "the guest moves 4.04 Å", "its top over the lowest pair, eV": {"r²SCAN": 1.42, "PBEsol": 1.16, "RPBE": 1.47, "optB86b-vdW": 1.21}}, "directions": "That barrier is for travel along [0 0 1] or any equivalent. A vacancy that goes further than 6.1 Å from the guest wasn't tried, and might open more directions at that barrier.", "migration barrier in all three dimensions (an upper bound), eV": {"r²SCAN": 4.82, "PBEsol": 4.89, "RPBE": 4.53, "optB86b-vdW": 4.77}, "agreement": "r²SCAN, PBEsol, RPBE and optB86b-vdW put the migration barrier from 3.20 to 3.63 eV, a spread of 12% of r²SCAN's value."}, "rates": {"about": "Each is log₁₀ of a rate in s⁻¹, as ν exp(−E/kT) with that functional's energy. ν is 3.6 THz, the frequency in a sine-shaped well of the limiting hop's r²SCAN height, length and mass. That leaves out the entropy and the number of equivalent hops, which can add two or more decades, and an error of 0.1 eV is 0.75 decades at 400 °C.", "one pair's passages over the highest saddle": {"100 °C": {"r²SCAN": -34.8, "PBEsol": -36.4, "RPBE": -30.7, "optB86b-vdW": -35.1}, "400 °C": {"r²SCAN": -13.7, "PBEsol": -14.6, "RPBE": -11.4, "optB86b-vdW": -13.8}, "800 °C": {"r²SCAN": -3.9, "PBEsol": -4.5, "RPBE": -2.5, "optB86b-vdW": -4.0}}}, "the lowest form, in r²SCAN": {"form": "The guest is on a site of Ta, 0.51 Å from its centre. Empty site: Ta (3.6 Å from the guest).", "guest's nearest atoms' distances, Å": {"N": [2.06, 2.1, 2.1], "Ta": [2.48]}, "guest's Bader charge, e": -0.15, "guest's Bader volume, Å³": 18.5, "guest's moment, μB": 0.0, "relaxation volume, Å³": -3.4, "atoms around the guest (x y z from it, Å)": "N -1.04 -1.72 -0.45; N 2.03 0.02 -0.52; N -0.98 1.79 -0.51; Ta 0.02 0.02 2.48; Ta 0.02 -2.96 0.82; Ta -2.58 -1.47 0.94; Ta -2.57 1.54 0.93; N -1.00 -1.75 2.42; Ta 2.64 -1.47 0.93; Ta 2.62 1.52 0.93; Ta 0.02 3.03 0.93; N -0.99 1.80 2.42; N -3.14 0.04 -0.52; N 1.66 -2.68 -0.48; N 2.07 0.03 2.43; N 1.61 2.77 -0.52; Ta 0.00 0.03 -3.46; Ta -2.49 -1.48 -1.96"}, "the highest saddle, in r²SCAN": {"on a hop in which": "an atom of Ta moves 2.66 Å", "that atom's nearest atoms' distances, Å": {"N": [1.89, 1.91, 1.93]}, "guest's nearest atoms' distances, Å": {"N": [2.04, 2.05, 2.13], "Ta": [2.49]}, "guest's Bader charge, e": -0.23, "guest's Bader volume, Å³": 18.8, "guest's moment, μB": 0.01, "relaxation volume, Å³": 5.4, "atoms around the guest (x y z from it, Å)": "N -0.63 -1.86 0.54; N -1.05 1.69 0.48; N 2.06 -0.14 0.51; Ta -0.03 -0.14 -2.49; Ta -2.48 -1.60 0.27; Ta -0.01 2.88 -0.95; Ta 2.60 1.36 -0.94; N 1.58 2.62 0.51; Ta -2.62 1.40 -0.98; N -1.02 1.66 -2.45; N 2.04 -0.13 -2.43; Ta 2.63 -1.62 -0.95; N -0.95 -1.91 -2.48; Ta 0.03 -3.13 -0.97; N -3.29 0.12 0.50; N 1.65 -2.88 0.50; Ta 0.01 -0.16 3.44; Ta 0.00 2.89 1.95"}, "path": {"about": "Energies here are r²SCAN's with the quicker settings, over form A, which is the lowest with the final ones. These hops can be repeated without end, and each round advances the guest by 2.91 Å along [0 0 1] on average.", "forms": {"A": {"energy, eV": 0.0, "form": "The guest is on a site of Ta, 0.51 Å from its centre. Empty site: Ta (3.6 Å from the guest)."}, "B": {"energy, eV": 0.02, "form": "The guest is on a site of Ta, 0.48 Å from its centre. Empty site: Ta (3.2 Å from the guest)."}, "C": {"energy, eV": 0.11, "form": "The guest is on a site of Ta, 0.57 Å from its centre. Empty site: Ta (3.5 Å from the guest)."}}, "hops": [{"from": "A", "to": "B", "in which": "an atom of Ta moves 2.66 Å", "top, eV": 3.43}, {"from": "B", "to": "A", "in which": "the guest moves 0.98 Å", "top, eV": 0.42}, {"from": "A", "to": "C", "in which": "an atom of Ta moves 3.34 Å", "top, eV": 3.3}, {"from": "C", "to": "C", "in which": "the guest moves 4.04 Å", "top, eV": 1.38}, {"from": "C", "to": "A", "in which": "an atom of Ta moves 3.34 Å", "top, eV": 3.3}]}, "run_times": ["r²SCAN relaxation of the perfect supercell, in our DFT code (270 atoms): 568 s on 16 vCPUs (AMD EPYC).", "r²SCAN single points at the full cutoff, on the fine mesh with a search for lower electronic states, and on the coarse mesh, in our DFT code, 9 runs (269 to 270 atoms): 61 to 118 s each on one H100.", "single points in PBEsol, RPBE, optB86b-vdW, in our DFT code, 2 runs (269 to 270 atoms): 1,000 to 3,895 s each on 16 vCPUs (Intel Xeon).", "relaxations of a reference crystal or molecule in each functional, in our DFT code, 8 runs (1 to 6 atoms): 7 to 68 s each on 8 vCPUs (AMD EPYC, Intel Xeon).", "a search for forms and paths with the learned potential PET-OMat-S 1.0, which only proposes structures (269 atoms): 5,464 s on 8 vCPUs (AMD EPYC).", "a stretch of the search for the lowest path, which is many r²SCAN relaxations and elastic bands, in our DFT code, 2 runs (269 atoms): 2,200 to 2,771 s each on one H100.", "single points in PBEsol, RPBE, optB86b-vdW, in our DFT code, 2 runs (269 to 270 atoms): 24 to 190 s each on one H100.", "a search for single sites' forms with the learned potential PET-OMat-S 1.0, which only proposes structures, 2 runs (269 to 270 atoms): 287 to 2,452 s each on 4 vCPUs (Intel Xeon).", "r²SCAN relaxations of one site, in our DFT code (270 atoms): 2,021 s on 16 vCPUs (Intel Xeon 6975P-C).", "r²SCAN relaxations of one site, in our DFT code (269 atoms): 1,953 s on 8 vCPUs (AMD EPYC)."]}